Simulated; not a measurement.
{"formula": "Li3Fe2RhO6", "space_group": "C2/m", "property": "orbital make-up of the electronic states", "method": {"name": "r²SCAN+U (U = 2.5 eV on Fe), with Löwdin's projections of the states", "program": "our DFT code", "known_error": "In our tests on eleven compounds of Cr to Ni, VASP's U, which acts on other orbitals than our DFT code's, gave the d states 1 to 9 points more of the valence edge, in one made the lowest empty state another band's, and moved the d states' centre up by up to 0.4 eV and the anion's p down by up to 0.6 in the five where those were compared, while another choice of orbitals often changes a share by 10 to 60% of itself."}, "notes": ["Our DFT code projects the states on free atoms' orbitals, made orthogonal by Löwdin's method, and our own script averages over energy, so counts and shares are approximate.", "A shell's centre is the mean energy of the middle 80% of its filled states, over all its element's atoms, and its marks are the means around their 10% and 90% points. Its count includes its share of the bonds, so a formally empty shell has one too.", "What a shell has below the lowest energy that is counted, as in the 2s bands of N, O and F, is left out, so its count can be short.", "Energies are from the valence-band top, and states are counted down to −12 eV. A shell may have gaps between its marks, so its centre is a mean and needn't be a level. Weight in a distant band can pull a mark far out, and the centre too.", "The U lowers the filled states of the shell that it acts on and raises the empty ones, so these figures depend on its size.", "The shares of the highest filled and the lowest empty state are means over any states that are degenerate with them. Those within 0.3 eV can differ, since a flatter band nearby can outweigh that state.", "The rest of the states lies in shells that aren't named, such as most elements' outer s, or in no orbital, as between the atoms. Most metals' empty p shells aren't projected on, so their neighbours' counts and shares take in part of that weight.", "The remaining notes are on the crystal's structure and ground state.", "In our tests on oxides, the gap in r²SCAN with a U missed measured ones by 0.5 eV on average, and was about as often too wide as too narrow.", "r²SCAN+U can choose the wrong magnetic order, or give one to a crystal that really has none."], "values": {"filled_shells": {"Fe 3d": {"electrons_per_atom": 5.7, "centre_eV": -6.28, "lower_mark_eV": -7.7, "upper_mark_eV": -2.5}, "Rh 4d": {"electrons_per_atom": 7.3, "centre_eV": -2.3, "lower_mark_eV": -5.7, "upper_mark_eV": -0.2}, "O 2p": {"electrons_per_atom": 5.2, "centre_eV": -3.63, "lower_mark_eV": -6.1, "upper_mark_eV": -1.2}}, "shares_within_0.3_eV_of_the_valence_band_top_percent": {"Rh 4d": 56, "O 2p": 38, "Fe 3d": 5, "the rest": 2}, "shares_within_0.3_eV_of_the_conduction_band_bottom_percent": {"Fe 3d": 84, "O 2p": 8, "Rh 4d": 6, "the rest": 2}, "shares_of_the_highest_filled_state_percent": {"Rh 4d": 54, "O 2p": 42, "Fe 3d": 3, "the rest": 1}, "shares_of_the_lowest_empty_state_percent": {"Fe 3d": 81, "Rh 4d": 12, "O 2p": 5, "the rest": 2}}, "structure": {"cell": {"a": 5.117, "b": 8.865, "c": 5.135, "beta": 109.34}, "sites": [["Li", "2a", 0, 0, 0], ["Li", "4g", 0, 0.3376, 0], ["Fe", "4h", 0, 0.167, 0.5], ["Rh", "2d", 0, 0.5, 0.5], ["O", "4i", 0.2409, 0, 0.7337], ["O", "8j", 0.2461, 0.3316, 0.7332]], "relaxed_in": "r²SCAN+U (U = 2.5 eV on Fe)", "starting_structure": "a guess, made by putting other elements into another crystal's structure, and relaxing or resizing it with learned potentials"}, "ground_state": {"method": "r²SCAN+U", "program": "our DFT code", "energy_above_hull_meV_per_atom": 3, "magnetic_order": "antiferromagnetic"}, "run_times": {"this_property": ["Our DFT code, r²SCAN+U single point with density of states (24 atoms, 108 k-points, 1,014-point k-mesh for the density of states, spin-polarised): 30 s on 16 vCPUs (AMD EPYC)."]}}